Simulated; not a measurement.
{"formula": "BaYS2F", "space_group": "P4/mmm", "property": "orbital make-up of the electronic states", "method": {"name": "r²SCAN+rVV10, with Löwdin's projections of the states", "program": "our DFT code", "known_error": "In our tests on 61 crystals, our DFT code and VASP agreed within 0.05 eV on a centre and 1 point on a share nine times in ten, but another choice of orbitals often changes a share by 10 to 60% of itself, and typically moves a centre by 0.1 eV, or by 0.3 for an early metal's d and 0.7 for a metal's p."}, "notes": ["Our DFT code projects the states on free atoms' orbitals, made orthogonal by Löwdin's method, and our own script averages over energy, so counts and shares are approximate.", "A shell's centre is the mean energy of the middle 80% of its filled states, over all its element's atoms, and its marks are the means around their 10% and 90% points. Its count includes its share of the bonds, so a formally empty shell has one too.", "What a shell has below the lowest energy that is counted, as in the 2s bands of N, O and F, is left out, so its count can be short.", "Energies are from the valence-band top, and states are counted down to −12 eV, or −17 for Ba 5p. A shell may have gaps between its marks, so its centre is a mean and needn't be a level. Weight in a distant band can pull a mark far out, and the centre too.", "The shares of the highest filled and the lowest empty state are means over any states that are degenerate with them. Those within 0.3 eV can differ, since a flatter band nearby can outweigh that state.", "The rest of the states lies in shells that aren't named, such as most elements' outer s, or in no orbital, as between the atoms. Most metals' empty p shells aren't projected on, so their neighbours' counts and shares take in part of that weight.", "The empty d shell of Ba is projected on for the shares, and not for the counts.", "The d shells of Ba and Y are wide enough to take in part of the neighbours' states, so their weight in the filled states can be too high.", "These states are calculated without spin–orbit coupling, which would split Ba 5p.", "The remaining notes are on the crystal's structure and ground state.", "The gap in r²SCAN+rVV10 is typically 20 to 30% too narrow, by our tests."], "values": {"filled_shells": {"Ba 5p": {"electrons_per_atom": 6.0, "centre_eV": -12.59, "lower_mark_eV": -12.9, "upper_mark_eV": -11.8}, "Y 4d": {"electrons_per_atom": 1.6, "centre_eV": -3.65, "lower_mark_eV": -10.2, "upper_mark_eV": -1.2}, "S 3p": {"electrons_per_atom": 5.1, "centre_eV": -1.53, "lower_mark_eV": -2.6, "upper_mark_eV": -0.7}, "F 2p": {"electrons_per_atom": 5.6, "centre_eV": -5.36, "lower_mark_eV": -6.3, "upper_mark_eV": -5.0}}, "shares_within_0.3_eV_of_the_valence_band_top_percent": {"S 3p": 93, "Ba 5d": 5, "the rest": 1}, "shares_within_0.3_eV_of_the_conduction_band_bottom_percent": {"Y 4d": 64, "Ba 5d": 29, "S 3p": 2, "the rest": 4}, "shares_of_the_highest_filled_state_percent": {"S 3p": 99, "the rest": 1}, "shares_of_the_lowest_empty_state_percent": {"Y 4d": 67, "Ba 5d": 29, "the rest": 4}}, "structure": {"cell": {"a": 5.328, "c": 4.324}, "sites": [["Ba", "1a", 0, 0, 0], ["Y", "1d", 0.5, 0.5, 0.5], ["S", "2e", 0, 0.5, 0.5], ["F", "1c", 0.5, 0.5, 0]], "relaxed_in": "r²SCAN+rVV10", "starting_structure": "a calculated one from the Alexandria database"}, "ground_state": {"method": "r²SCAN+rVV10", "program": "our DFT code", "energy_above_hull_meV_per_atom": 48, "magnetic_order": "none"}, "notes_on_the_results": {"notes": ["The highest energy at which Ba 5p holds most of the states is −12.35 eV, and the next band begins 0.55 eV above that."]}, "run_times": {"this_property": ["Our DFT code, r²SCAN+rVV10 single point with density of states, 2 runs (5 atoms, 150 k-points, 1,573-point k-mesh for the density of states): 22 to 36 s each on 4 vCPUs.", "Of these, the runs added for the analysis of the shells (methods run: r²SCAN+rVV10) used 2.4 vCPU-minutes.", "Of these, the runs added for the analysis of the band edges (methods run: r²SCAN+rVV10) used 88 vCPU-seconds.", "A calculation may also rest on runs that weren't added for it."]}}